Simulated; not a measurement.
{"series": "on α-cristobalite SiO₂(101) with 4.9 single silanols per nm²: first Ru(EtCp)(dmpd) binds at O–H and loses dmpd as Hdmpd; and in this step HY replaces the grafted group's EtCp with Y, releasing EtCpH", "what_changes": "the molecule HY", "about": "These values are gathered from the members' own records, and the series may have further members that aren't given here. A pair of members is compared in the methods that have both. The methods disagree on it if two put it in opposite orders, each by more than any stated margin, and it's otherwise too close to tell if one is within that margin. Signs are counted likewise. A percentage is null where the mean size is within the margin. Agreement between methods doesn't show that they're right.", "quantities": [{"quantity": "the barrier from the lowest earlier minimum on the surface to the saddle, in eV"}, {"quantity": "the largest rise on the whole way from the reactants to the products, any desorption included, in eV", "methods_and_checks": [{"for": ["H₂", "N₂H₄"], "about": "Plane-wave PAW DFT on slabs in the DFT code, with no zero-point terms. A learned potential proposed the structures, r²SCAN+rVV10 converged them, and any other method is a single point on those. This sort of step missed our check against measurements. Against 4 measured apparent activation energies, of silanes with silica's OH and of water with Al–CH₃, with zero-point terms added, r²SCAN+rVV10 was off by 0.27 eV on average (31% of their mean size), and too low in 2. On the same structures the error was 0.26 eV (30%) in HSE06-D3(BJ), 0.28 eV (33%) in rev-vdW-DF2, 0.48 eV (56%) in RPBE. Of 5 differences over 0.3 eV between those cases, r²SCAN+rVV10 had the right sign in 3, and was off by 0.45 eV (55%) on average. One reference was measured in supercritical CO₂, and one is our slope through two measured rates. No barrier of a metal precursor, or on a nitride, was checked. As a rough test of energies, one molecule's ligand exchanges in r²SCAN+rVV10 released this share of a whole cycle's measured heat, which includes the film's condensation: 72% for Al₂O₃. RPBE has no dispersion term, so can put a state that dispersion binds, as it does a large adsorbed molecule, far too high. The methods' agreement is therefore also counted without it."}, {"for": ["H₂O"], "about": "Plane-wave PAW DFT on slabs in the DFT code, with no zero-point terms. A learned potential proposed the structures, r²SCAN+rVV10 converged them, and any other method is a single point on those. This sort of step missed our check against measurements. Against 4 measured apparent activation energies, of silanes with silica's OH and of water with Al–CH₃, with zero-point terms added, r²SCAN+rVV10 was off by 0.27 eV on average (31% of their mean size), and too low in 2. On the same structures the error was 0.26 eV (30%) in HSE06-D3(BJ), 0.28 eV (33%) in rev-vdW-DF2, 0.48 eV (56%) in RPBE. Of 5 differences over 0.3 eV between those cases, r²SCAN+rVV10 had the right sign in 3, and was off by 0.45 eV (55%) on average. One reference was measured in supercritical CO₂, and one is our slope through two measured rates. No barrier of a metal precursor, or on a nitride, was checked. As a rough test of energies, one molecule's ligand exchanges in r²SCAN+rVV10 released this share of a whole cycle's measured heat, which includes the film's condensation: 72% for Al₂O₃. RPBE has no dispersion term, so can put a state that dispersion binds, as it does a large adsorbed molecule, far too high. The methods' agreement is therefore also counted without it. A value “on a cluster” is a hybrid's on the slab, corrected to the named method on a cluster that is cut from it, and so isn't independent of that hybrid's."}], "members": [{"member": "H₂", "note": "Its own record lists a doubt.", "r²SCAN+rVV10": 3.53, "HSE06-D3(BJ)": 3.28, "rev-vdW-DF2": 3.69, "RPBE": 2.44, "ωB97M-V": 3.44}, {"member": "H₂O", "note": "Its value was withheld."}, {"member": "N₂H₄", "note": "Its own record lists a doubt.", "r²SCAN+rVV10": 3.76, "HSE06-D3(BJ)": 3.75, "rev-vdW-DF2": 3.86, "RPBE": 2.78, "ωB97M-V": 3.89}], "agreement": {"margin": 0.03, "all methods but RPBE": {"on_each_member's_sign": {"agree": 2, "disagree": 0}, "on_each_pair's_order": {"agree": 1, "disagree": 0}}, "all methods": {"on_each_member's_sign": {"agree": 2, "disagree": 0}, "on_each_pair's_order": {"agree": 1, "disagree": 0}}, "HSE06-D3(BJ) against r²SCAN+rVV10": {"on_each_member's_sign": {"agree": 2, "disagree": 0}, "on_each_pair's_order": {"agree": 1, "disagree": 0}, "mean_difference": -0.13, "mean_absolute_difference_as_percent_of_the_mean_size": 3.6, "mean_absolute_difference_in_changes_between_members_as_percent_of_their_mean_size": 104.3}, "rev-vdW-DF2 against r²SCAN+rVV10": {"on_each_member's_sign": {"agree": 2, "disagree": 0}, "on_each_pair's_order": {"agree": 1, "disagree": 0}, "mean_difference": 0.13, "mean_absolute_difference_as_percent_of_the_mean_size": 3.6, "mean_absolute_difference_in_changes_between_members_as_percent_of_their_mean_size": 26.1}, "ωB97M-V against r²SCAN+rVV10": {"on_each_member's_sign": {"agree": 2, "disagree": 0}, "on_each_pair's_order": {"agree": 1, "disagree": 0}, "mean_difference": 0.02, "mean_absolute_difference_as_percent_of_the_mean_size": 3.0, "mean_absolute_difference_in_changes_between_members_as_percent_of_their_mean_size": 95.7}, "RPBE against r²SCAN+rVV10": {"on_each_member's_sign": {"agree": 2, "disagree": 0}, "on_each_pair's_order": {"agree": 1, "disagree": 0}, "mean_difference": -1.03, "mean_absolute_difference_as_percent_of_the_mean_size": 28.4, "mean_absolute_difference_in_changes_between_members_as_percent_of_their_mean_size": 47.8}}}, {"quantity": "the saddle's energy from the gas, in eV"}, {"quantity": "the adsorption energy, in eV", "methods_and_checks": [{"for": ["H₂", "N₂H₄"], "about": "Plane-wave PAW DFT on slabs in the DFT code, with no zero-point terms. A learned potential proposed the structures, r²SCAN+rVV10 converged them, and any other method is a single point on those. This sort of step missed our check against measurements. Against 4 measured apparent activation energies, of silanes with silica's OH and of water with Al–CH₃, with zero-point terms added, r²SCAN+rVV10 was off by 0.27 eV on average (31% of their mean size), and too low in 2. On the same structures the error was 0.26 eV (30%) in HSE06-D3(BJ), 0.28 eV (33%) in rev-vdW-DF2, 0.48 eV (56%) in RPBE. Of 5 differences over 0.3 eV between those cases, r²SCAN+rVV10 had the right sign in 3, and was off by 0.45 eV (55%) on average. One reference was measured in supercritical CO₂, and one is our slope through two measured rates. No barrier of a metal precursor, or on a nitride, was checked. As a rough test of energies, one molecule's ligand exchanges in r²SCAN+rVV10 released this share of a whole cycle's measured heat, which includes the film's condensation: 72% for Al₂O₃. RPBE has no dispersion term, so can put a state that dispersion binds, as it does a large adsorbed molecule, far too high. The methods' agreement is therefore also counted without it."}, {"for": ["H₂O"], "about": "Plane-wave PAW DFT on slabs in the DFT code, with no zero-point terms. A learned potential proposed the structures, r²SCAN+rVV10 converged them, and any other method is a single point on those. This sort of step missed our check against measurements. Against 4 measured apparent activation energies, of silanes with silica's OH and of water with Al–CH₃, with zero-point terms added, r²SCAN+rVV10 was off by 0.27 eV on average (31% of their mean size), and too low in 2. On the same structures the error was 0.26 eV (30%) in HSE06-D3(BJ), 0.28 eV (33%) in rev-vdW-DF2, 0.48 eV (56%) in RPBE. Of 5 differences over 0.3 eV between those cases, r²SCAN+rVV10 had the right sign in 3, and was off by 0.45 eV (55%) on average. One reference was measured in supercritical CO₂, and one is our slope through two measured rates. No barrier of a metal precursor, or on a nitride, was checked. As a rough test of energies, one molecule's ligand exchanges in r²SCAN+rVV10 released this share of a whole cycle's measured heat, which includes the film's condensation: 72% for Al₂O₃. RPBE has no dispersion term, so can put a state that dispersion binds, as it does a large adsorbed molecule, far too high. The methods' agreement is therefore also counted without it. A value “on a cluster” is a hybrid's on the slab, corrected to the named method on a cluster that is cut from it, and so isn't independent of that hybrid's."}], "members": [{"member": "H₂", "note": "Its own record lists a doubt.", "r²SCAN+rVV10": -0.45, "HSE06-D3(BJ)": -0.39, "rev-vdW-DF2": -0.38, "RPBE": -0.05, "ωB97M-V": -0.42}, {"member": "H₂O", "note": "Its own record lists a doubt.", "r²SCAN+rVV10": -0.95, "CCSD(T) on a cluster": -0.84, "HSE06-D3(BJ)": -0.87, "rev-vdW-DF2": -0.87, "RPBE": -0.46, "ωB97M-V": -0.87}, {"member": "N₂H₄", "note": "Its own record lists a doubt.", "r²SCAN+rVV10": -1.5, "HSE06-D3(BJ)": -1.44, "rev-vdW-DF2": -1.47, "RPBE": -0.96, "ωB97M-V": -1.36}], "agreement": {"margin": 0.03, "all methods but RPBE and CCSD(T) on a cluster": {"on_each_member's_sign": {"agree": 3, "disagree": 0}, "on_each_pair's_order": {"agree": 3, "disagree": 0}}, "all methods": {"on_each_member's_sign": {"agree": 3, "disagree": 0}, "on_each_pair's_order": {"agree": 3, "disagree": 0}}, "HSE06-D3(BJ) against r²SCAN+rVV10": {"on_each_member's_sign": {"agree": 3, "disagree": 0}, "on_each_pair's_order": {"agree": 3, "disagree": 0}, "mean_difference": 0.0667, "mean_absolute_difference_as_percent_of_the_mean_size": 6.9, "mean_absolute_difference_in_changes_between_members_as_percent_of_their_mean_size": 1.9}, "rev-vdW-DF2 against r²SCAN+rVV10": {"on_each_member's_sign": {"agree": 3, "disagree": 0}, "on_each_pair's_order": {"agree": 3, "disagree": 0}, "mean_difference": 0.06, "mean_absolute_difference_as_percent_of_the_mean_size": 6.2, "mean_absolute_difference_in_changes_between_members_as_percent_of_their_mean_size": 4.8}, "ωB97M-V against r²SCAN+rVV10": {"on_each_member's_sign": {"agree": 3, "disagree": 0}, "on_each_pair's_order": {"agree": 3, "disagree": 0}, "mean_difference": 0.0833, "mean_absolute_difference_as_percent_of_the_mean_size": 8.6, "mean_absolute_difference_in_changes_between_members_as_percent_of_their_mean_size": 10.5}, "RPBE against r²SCAN+rVV10": {"on_each_member's_sign": {"agree": 3, "disagree": 0}, "on_each_pair's_order": {"agree": 3, "disagree": 0}, "mean_difference": 0.477, "mean_absolute_difference_as_percent_of_the_mean_size": 49.3, "mean_absolute_difference_in_changes_between_members_as_percent_of_their_mean_size": 13.3}}}, {"quantity": "the reaction energy, in eV", "methods_and_checks": [{"for": ["H₂", "N₂H₄"], "about": "Plane-wave PAW DFT on slabs in the DFT code, with no zero-point terms. A learned potential proposed the structures, r²SCAN+rVV10 converged them, and any other method is a single point on those. This sort of step missed our check against measurements. Against 4 measured apparent activation energies, of silanes with silica's OH and of water with Al–CH₃, with zero-point terms added, r²SCAN+rVV10 was off by 0.27 eV on average (31% of their mean size), and too low in 2. On the same structures the error was 0.26 eV (30%) in HSE06-D3(BJ), 0.28 eV (33%) in rev-vdW-DF2, 0.48 eV (56%) in RPBE. Of 5 differences over 0.3 eV between those cases, r²SCAN+rVV10 had the right sign in 3, and was off by 0.45 eV (55%) on average. One reference was measured in supercritical CO₂, and one is our slope through two measured rates. No barrier of a metal precursor, or on a nitride, was checked. As a rough test of energies, one molecule's ligand exchanges in r²SCAN+rVV10 released this share of a whole cycle's measured heat, which includes the film's condensation: 72% for Al₂O₃. RPBE has no dispersion term, so can put a state that dispersion binds, as it does a large adsorbed molecule, far too high. The methods' agreement is therefore also counted without it."}, {"for": ["H₂O"], "about": "Plane-wave PAW DFT on slabs in the DFT code, with no zero-point terms. A learned potential proposed the structures, r²SCAN+rVV10 converged them, and any other method is a single point on those. This sort of step missed our check against measurements. Against 4 measured apparent activation energies, of silanes with silica's OH and of water with Al–CH₃, with zero-point terms added, r²SCAN+rVV10 was off by 0.27 eV on average (31% of their mean size), and too low in 2. On the same structures the error was 0.26 eV (30%) in HSE06-D3(BJ), 0.28 eV (33%) in rev-vdW-DF2, 0.48 eV (56%) in RPBE. Of 5 differences over 0.3 eV between those cases, r²SCAN+rVV10 had the right sign in 3, and was off by 0.45 eV (55%) on average. One reference was measured in supercritical CO₂, and one is our slope through two measured rates. No barrier of a metal precursor, or on a nitride, was checked. As a rough test of energies, one molecule's ligand exchanges in r²SCAN+rVV10 released this share of a whole cycle's measured heat, which includes the film's condensation: 72% for Al₂O₃. RPBE has no dispersion term, so can put a state that dispersion binds, as it does a large adsorbed molecule, far too high. The methods' agreement is therefore also counted without it. A value “on a cluster” is a hybrid's on the slab, corrected to the named method on a cluster that is cut from it, and so isn't independent of that hybrid's."}], "members": [{"member": "H₂", "note": "Its own record lists a doubt.", "r²SCAN+rVV10": 2.89, "HSE06-D3(BJ)": 2.76, "rev-vdW-DF2": 3.19, "RPBE": 2.39, "ωB97M-V": 2.8}, {"member": "H₂O", "note": "Its value was withheld."}, {"member": "N₂H₄", "note": "Its own record lists a doubt.", "r²SCAN+rVV10": 1.94, "HSE06-D3(BJ)": 1.93, "rev-vdW-DF2": 2.14, "RPBE": 1.64, "ωB97M-V": 2.09}], "agreement": {"margin": 0.03, "all methods but RPBE": {"on_each_member's_sign": {"agree": 2, "disagree": 0}, "on_each_pair's_order": {"agree": 1, "disagree": 0}}, "all methods": {"on_each_member's_sign": {"agree": 2, "disagree": 0}, "on_each_pair's_order": {"agree": 1, "disagree": 0}}, "HSE06-D3(BJ) against r²SCAN+rVV10": {"on_each_member's_sign": {"agree": 2, "disagree": 0}, "on_each_pair's_order": {"agree": 1, "disagree": 0}, "mean_difference": -0.07, "mean_absolute_difference_as_percent_of_the_mean_size": 2.9, "mean_absolute_difference_in_changes_between_members_as_percent_of_their_mean_size": 12.6}, "rev-vdW-DF2 against r²SCAN+rVV10": {"on_each_member's_sign": {"agree": 2, "disagree": 0}, "on_each_pair's_order": {"agree": 1, "disagree": 0}, "mean_difference": 0.25, "mean_absolute_difference_as_percent_of_the_mean_size": 10.4, "mean_absolute_difference_in_changes_between_members_as_percent_of_their_mean_size": 10.5}, "ωB97M-V against r²SCAN+rVV10": {"on_each_member's_sign": {"agree": 2, "disagree": 0}, "on_each_pair's_order": {"agree": 1, "disagree": 0}, "mean_difference": 0.03, "mean_absolute_difference_as_percent_of_the_mean_size": 5.0, "mean_absolute_difference_in_changes_between_members_as_percent_of_their_mean_size": 25.3}, "RPBE against r²SCAN+rVV10": {"on_each_member's_sign": {"agree": 2, "disagree": 0}, "on_each_pair's_order": {"agree": 1, "disagree": 0}, "mean_difference": -0.4, "mean_absolute_difference_as_percent_of_the_mean_size": 16.6, "mean_absolute_difference_in_changes_between_members_as_percent_of_their_mean_size": 21.1}}}]}